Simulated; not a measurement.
{"formula": "ZrPtSn", "space_group": "F-43m", "property": "phonon spectrum", "method": {"name": "harmonic phonons by finite displacements in r²SCAN", "program": "Our DFT code for the forces and phonopy 4.13 for the interpolation, with our own scripts for the force constants and sums", "known_error": "In our tests of r²SCAN on insulators without moments, the highest optical frequency at Γ, without any longitudinal shift, was typically 1.3% from the measured one (91 crystals) and the entropy at 298 K 1.2% (62), with nine in ten within about 6 and 4%, but one soft polar mode was 30% too low."}, "notes": ["The force constants are from frozen waves at 8 distinct wavevectors, on a superlattice that is at least 18 Å across.", "The LO–TO splitting is from Born charges and ε∞ found by perturbation theory in our DFT code with r²SCAN.", "The optical frequencies at Γ are without the shift of the longitudinal modes.", "The sums over the modes are given whether or not the crystal survives to each temperature, and leave out anharmonicity and thermal expansion.", "An instability between the calculated wavevectors could be missed, as could a weak one to a uniform strain.", "The Debye temperature is that of a Debye spectrum with the same mean frequency, and can lie far from the usual one, which rests on the sound waves.", "The dispersion's lines are in the reciprocal axes of the conventional cell, and run from Γ up to the wave that doubles the primitive cell. A point with * is interpolated, which is least sure for the lowest branches, and can make a real mode imaginary. At ζ = 0 the longitudinal modes have their shift for that direction.", "The values leave out spin–orbit coupling.", "The remaining notes are on the crystal's structure and ground state.", "In an intermetallic compound, boride, carbide or silicide of a transition metal, the gap in r²SCAN can be too wide as well as too narrow.", "With spin–orbit coupling a gap in r²SCAN is usually too narrow, so it needn't be nearer the real one than the gap without."], "values": {"has_imaginary_modes": false, "highest_frequency_cm-1": 228, "optical_frequencies_at_gamma_cm-1": [165, 165, 165, 191, 191, 191], "highest_longitudinal_frequency_at_gamma_cm-1": 206, "frequencies_at_zone_boundary_cm-1": {"L": [83, 83, 129, 159, 159, 161, 190, 190, 218], "X": [100, 100, 114, 134, 134, 139, 214, 214, 225]}, "dispersion_cm-1": {"(ζ, 0, 0)": {"ζ = 0": [0, 0, 0, 165, 165, 173, 191, 191, 206], "ζ = 1/4*": [34, 34, 59, 162, 162, 167, 196, 196, 205], "ζ = 1/2": [65, 65, 106, 150, 154, 154, 205, 205, 209], "ζ = 3/4*": [88, 88, 126, 132, 142, 142, 212, 212, 219], "ζ = 1": [100, 100, 114, 134, 134, 139, 214, 214, 225]}, "(ζ, ζ, 0)": {"ζ = 0": [0, 0, 0, 165, 165, 173, 191, 191, 206], "ζ = 1/4*": [44, 48, 82, 157, 166, 168, 186, 199, 211], "ζ = 1/2": [80, 88, 119, 138, 157, 167, 189, 202, 220], "ζ = 3/4*": [97, 108, 117, 122, 140, 155, 206, 209, 226], "ζ = 1": [100, 100, 114, 134, 134, 139, 214, 214, 225]}, "(ζ, ζ, ζ)": {"ζ = 0": [0, 0, 0, 165, 165, 173, 191, 191, 206], "ζ = 1/8*": [28, 28, 54, 165, 165, 170, 191, 191, 209], "ζ = 1/4": [54, 54, 98, 163, 163, 163, 191, 191, 215], "ζ = 3/8*": [75, 75, 123, 160, 161, 161, 190, 190, 218], "ζ = 1/2": [83, 83, 129, 159, 159, 161, 190, 190, 218]}}, "density_of_states": {"bin_width_cm-1": 20, "percent_of_modes": [0, 1, 2, 5, 13, 7, 14, 14, 10, 11, 16, 6]}, "mean_frequency_cm-1": 150, "mean_frequency_by_element_cm-1": {"Zr": 184, "Pt": 120, "Sn": 147}, "debye_temperature_of_the_mean_frequency_K": 288, "widest_gap_cm-1": 12, "branch_groups": [{"branches": 6, "range_cm-1": [0, 173], "kinetic_energy_percent": {"Pt": 45, "Sn": 41, "Zr": 14}}, {"branches": 3, "range_cm-1": [185, 228], "kinetic_energy_percent": {"Zr": 72, "Sn": 18, "Pt": 10}}], "zero_point_energy_meV_per_atom": 27.9, "vibrational_free_energy_meV_per_atom": {"50 K": 27, "100 K": 24, "200 K": 3, "298 K": -28, "600 K": -167, "1000 K": -412}, "vibrational_entropy_J_per_K_mol_atoms": {"50 K": 3.3, "100 K": 11.9, "200 K": 25.9, "298 K": 35.2, "600 K": 52.2, "1000 K": 64.8}, "isochoric_heat_capacity_J_per_K_mol_atoms": {"50 K": 7.6, "100 K": 17.0, "200 K": 22.5, "298 K": 23.8, "600 K": 24.6, "1000 K": 24.8}, "isochoric_specific_heat_at_298_K_J_per_g_K": 0.176, "mean_on_site_force_constant_N_per_m": {"Zr": 191, "Pt": 184, "Sn": 163}, "rms_displacement_along_one_axis_at_298_K_Å": {"Zr": 0.062, "Pt": 0.064, "Sn": 0.066}, "rms_displacement_along_one_axis_at_0_K_Å": {"Zr": 0.033, "Pt": 0.029, "Sn": 0.033}}, "structure": {"cell": {"a": 6.378}, "sites": [["Zr", "4a", 0, 0, 0], ["Pt", "4c", 0.25, 0.25, 0.25], ["Sn", "4b", 0.5, 0.5, 0.5]], "relaxed_in": "r²SCAN", "starting_structure": "a calculated one from the Materials Project"}, "ground_state": {"method": "r²SCAN", "program": "our DFT code", "energy_above_hull_meV_per_atom": 0, "magnetic_order": "none"}, "repeats": [{"of": "harmonic phonons", "report": ["VASP repeated the harmonic phonons with r²SCAN, on our DFT code's structure, at all its wavevectors. The Born charges and ε∞ are our DFT code's.", "Stability of the harmonic phonons in r²SCAN: no mode is imaginary at the wavevectors that were calculated, and the interpolation finds none between them, though it can miss a weak instability to a uniform strain.", "At Γ the optical modes are at 165 (×3) and 191 (×3) cm⁻¹. That is without the field of a longitudinal wave, with which the highest is 205 cm⁻¹. The whole spectrum's top is 228 cm⁻¹.", "On the zone's boundary, where a wave doubles the cell, the lowest mode at each point is 83 cm⁻¹ at L and 99 cm⁻¹ at X. The softest has 70% of its kinetic energy on Pt and 20% on Sn, and moves the atoms mostly across the wavevector. Pt moves furthest.", "Branches, with each element's share of their kinetic energy: 6 from 0 to 173 cm⁻¹ (45% Pt, 41% Sn, 14% Zr); 3 from 185 to 228 cm⁻¹ (72% Zr, 18% Sn, 10% Pt). The gap between them is 12 cm⁻¹ wide, and the frequency of its upper edge is 1.07 times that of its lower edge.", "The mean frequency is 150 cm⁻¹. By element it is 183 for Zr, 120 for Pt and 147 for Sn. At 298 K the root-mean-square displacement along one axis is 0.062 Å for Zr, 0.064 Å for Pt and 0.066 Å for Sn.", "The zero-point energy is 27.9 meV per atom, and the vibrational free energy, with it, is −28 meV per atom at 298 K, −168 at 600 K and −412 at 1000 K. At 298 K the entropy is 35.2 and the heat capacity at constant volume 23.8 J/(K·mol of atoms), which is 95% of 3R. These leave out anharmonicity and thermal expansion.", "For this check both codes moved the atoms by about 0.025 Å, and not the first run's 0.003, so our test by energy that the electrons kept their state is looser. VASP's energy at rest isn't tested, since the codes' energies can't be compared.", "VASP repeated the forces on our DFT code's structure."], "run_times": {"this_calculation": ["Our DFT code, r²SCAN single point, 7 runs: from 18 s (3 atoms, 8×8×8 k-mesh) to 30 s (6 atoms, 256 k-points) on 4 vCPUs (AMD EPYC), summing to 3.1 min.", "Our DFT code, r²SCAN single point, 16 runs (12 atoms, 128 k-points): 12 to 18 s each on 16 vCPUs (AMD EPYC), summing to 4.0 min.", "phonopy, phonon spectrum and thermal properties from given force constants (3 atoms): 2 s on 4 vCPUs (AMD EPYC)."]}}], "notes_on_the_results": {"notes": ["The zone's boundary is listed only where a wave doubles the cell. The softest mode there has 70% of its kinetic energy on Pt and 20% on Sn, and moves the atoms mostly across the wavevector. Pt moves furthest."]}, "run_times": {"this_property": ["Our DFT code, r²SCAN single point, 8 runs: from 6 s (3 atoms, 8×8×8 k-mesh) to 32 s (6 atoms, 256 k-points) on 4 vCPUs (AMD EPYC), summing to 2.9 min.", "Our DFT code, r²SCAN single point, 16 runs (12 atoms, 128 k-points): 14 to 16 s each on 16 vCPUs (AMD EPYC), summing to 3.9 min.", "Our DFT code, r²SCAN DFPT permittivity and Born charges with their ground state (3 atoms, 6×6×6 k-mesh, further k-points of its own for the field's response): 14 s on 4 vCPUs (AMD EPYC).", "phonopy, phonon spectrum and thermal properties from given force constants (3 atoms): 2 s on 4 vCPUs (AMD EPYC).", "phonopy, phonon density of states from given force constants (3 atoms): 2 s on 4 vCPUs (AMD EPYC).", "phonopy, phonon dispersion from given force constants (3 atoms): 2 s on 4 vCPUs (AMD EPYC).", "Together these used 76 vCPU-minutes."]}}